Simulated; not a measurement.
{"step": "Hf(CH3)* + H* → Hf* + CH4*", "face": "HfN(100)", "about": "Part of a network of reactions for the thermal atomic layer deposition of HfN on itself. The slab was cut from the crystal at rev-vdW-DF2's lattice (a = 4.529 Å), and is 6.9 Å thick, with its lowest 50% of atoms held and Hf and N outermost. In rev-vdW-DF2 it had the lowest surface energy of 6 endings with the film's own formula, of 6 low-index faces that aren't polar, each in its smallest cell. In rev-vdW-DF2's tests of this slab with Cl, CO and an adatom, a finer k-mesh than the energies' moved an energy of adsorption by up to 0.02 eV (1.1%), a wider cell (where the site was the same) by 0.01 eV (0.6%), and more held layers by 0.07 eV (3.0%), where the percentages are of those energies' mean size. Its low work function can bring the program's warning of density in the vacuum, but 7.5 Å more vacuum moved the energies of NH₃, NH₂ and Br by at most 0.001 eV (0.1% of their binding). Vibrations are taken on a rigid slab, so by the reduced mass the stretch of a bond to one of its N, other than H's, can be a quarter or more too low.", "method": "Plane-wave PAW DFT in our DFT code. rev-vdW-DF2 made the structures and vibrations, from starts that learned potentials proposed, and r²SCAN+rVV10, optB88-vdW and RPBE are single points on those structures. optB88-vdW is close kin to rev-vdW-DF2, so their agreement shows little, and RPBE has no dispersion, so it binds large fragments too weakly. A star marks what is adsorbed. Each fragment is alone in its cell on a clean face, where a film that grows is crowded and rough. Energies are electronic, with no zero-point energy unless they say so. The slab is Hf40N40, with its lowest 40 atoms held, in a cell of 1.03 nm² by 25 Å, with a dipole correction. Its k-mesh is 2×2 shifted for structures and 3×3 for energies, which are extrapolated from a Gaussian smearing of 0.2 eV. Each energy had a search for lower electronic states. rev-vdW-DF2's also tested for a magnet, and the other methods have spin only where it found one. Wavenumbers are with the slab held still, so by the reduced mass the stretch of a bond to one of its atoms is too low, by up to about half where that atom is much the lighter. Reactants and products are each at their lowest found, and apart, from runs that aren't among those timed here. Atoms count as bonded within 1.22 times the sum of their covalent radii plus 0.1 Å, and hollows of different stacking aren't told apart.", "search": "The learned potential PET-MAD began 18 scans and 40 guesses with the bonds half made, and refined the lowest. Another learned potential climbed from 32 copies of the lowest tops. DFT tried 2 of the lowest paths, and a lower one may exist. Moves between sites and conformers are taken to be faster than the step. One calculator jumped between all these structures, which is the likely cause of any warning on its trajectory's energy.", "known_errors": ["Against 15 barriers of small molecules on Ru, Rh, Ir and NiAl, derived from measurements (three are those of functionals that match molecular beams, one of them RPBE), the mean absolute error was 0.41 eV (46% of the mean size) in rev-vdW-DF2, 0.50 (55%) in r²SCAN+rVV10, 0.35 (39%) in optB88-vdW and 0.16 (18%) in RPBE. On average rev-vdW-DF2 put the 7 from the gas 0.56 eV (77%) too low, the 5 splittings on the surface 0.29 eV (31%) too low and the 3 recombinations 0.28 eV (22%) too high. In rev-vdW-DF2, 29 differences between them of over 0.2 eV (0.87 on average) were 58% off, and 86% had the right sign. So rev-vdW-DF2 missed our pass mark (0.2 eV and 25%, with differences under 50% off and 85% right in sign). RPBE met it. Trends between faces are barely tested. No measured case had a halogen, a precursor or a large ligand, or was on Mo or a silicide.", "In all 26 whole reactions that were checked against tabulated enthalpies (of metal halides, carbonyls and RuO₄), all four methods put the way from the gaseous precursor to the film too far uphill, by a mean 1.6 to 1.9 eV a molecule (47% to 57% of the mean size). Their spread doesn't show this error, and how it's shared among the steps is unknown.", "A random 162 steps were searched again on PET-MAD alone, about three times as hard and from another seed. In rev-vdW-DF2 its top was over 0.1 eV lower (about 14% of a typical barrier) in 24, and that much higher in 11. Only 10 of the lower ones were converged saddles that lead to the products, and those were at most 0.5 eV lower.", "As a test of the program alone, VASP made r²SCAN+rVV10 single points on the same structures for 1099 steps of smaller fragments without spin. Its barriers differed from our DFT code's by a mean 0.004 eV (0.6% of their mean size), and by at most 0.03."], "outcome": "The top is a saddle that was converged on DFT's forces, with a negative curvature along its mode. DFT relaxations from its two sides gave the structures before and after it. Those could stop at 0.05 eV/Å, so either may be a shelf and no true minimum. It's the highest point of a path of several stages, not all of which DFT followed.", "top_above_the_reactants_eV": {"rev-vdW-DF2": 1.17, "r²SCAN+rVV10": 1.37, "optB88-vdW": 1.28, "RPBE": 1.04, "range": "0.33 eV, 27% of their mean size (0.20 eV without RPBE)"}, "reaction_energy_eV": {"rev-vdW-DF2": 0.86, "r²SCAN+rVV10": 1.12, "optB88-vdW": 0.92, "RPBE": 0.78, "range": "0.34 eV, 37% of their mean size (0.26 eV without RPBE)", "signs": "agree"}, "rates": {"about": "By transition-state theory, at kT/h over the highest in free energy of the top and the two sides, with no tunnelling, diffusion or count of equivalent paths. Where two fragments meet, a constant is per site, and is to be multiplied by both coverages. The adsorbate's atoms vibrate harmonically on a rigid slab, with imaginary modes and those under 50 cm⁻¹ raised to that, which understates the entropy of what is loosely bound.", "°C": [200, 300, 400], "forward": {"rev-vdW-DF2_zero_point_change_to_the_top_eV": 0.02, "rev-vdW-DF2_prefactor_over_the_top_at_300_°C_per_s": "6.2e+13", "log10_rate_constant_per_s": {"rev-vdW-DF2": [1.1, 3.3, 4.9], "r²SCAN+rVV10": [-1.0, 1.6, 3.5], "optB88-vdW": [-0.1, 2.4, 4.1], "RPBE": [2.4, 4.5, 5.9], "range": [3.4, 2.9, 2.4], "range_without_RPBE": [2.1, 1.7, 1.4]}}, "backward": {"rev-vdW-DF2_zero_point_change_to_the_top_eV": -0.17, "rev-vdW-DF2_prefactor_over_the_top_at_300_°C_per_s": "1.2e+12", "log10_rate_constant_per_s": {"rev-vdW-DF2": [10.5, 10.8, 11.0], "r²SCAN+rVV10": [11.1, 11.3, 11.4], "optB88-vdW": [10.0, 10.3, 10.6], "RPBE": [10.9, 11.2, 11.3], "range": [1.1, 1.0, 0.8], "range_without_RPBE": [1.1, 1.0, 0.8]}}}, "in_rev-vdW-DF2": {"apart": {"Hf(CH3)*": "Hf to 4 Hf and 1 N; C to 1 Hf", "H*": "H to 1 Hf", "Hf*": "Hf to 4 Hf and 1 N", "CH4*": "no bond to the slab"}, "along_the_path": {"before": {"eV_against_the_top_on_the_structures_mesh": -2.12, "parting_Hf1–C2_Å": 2.24, "forming_C2–H6_Å": 4.23, "bonded": "Hf to 4 Hf and 1 N; C to 1 Hf; H to 1 Hf"}, "top": {"eV_against_the_top_on_the_structures_mesh": 0.0, "parting_Hf1–C2_Å": 2.3, "forming_C2–H6_Å": 1.41, "bonded": "Hf to 4 Hf and 1 N"}, "after": {"eV_against_the_top_on_the_structures_mesh": -0.34, "parting_Hf1–C2_Å": 2.57, "forming_C2–H6_Å": 1.11, "bonded": "Hf to 4 Hf and 1 N"}}, "at_the_top": {"bonds_to_the_slab_Å": {"Hf1–N(s)": [2.1], "Hf1–Hf(s)": [3.0, 3.11, 3.11, 3.23]}, "own_bonds_Å": {"Hf1–C2": 2.3, "C2–H3": 1.11, "C2–H4": 1.11, "C2–H5": 1.09, "Hf1–H6": 1.94}, "bader_charge_e": 0.17, "bader_charges_e": {"Hf1": 0.62, "C2": -0.33, "H3": -0.01, "H4": -0.01, "H5": 0.05, "H6": -0.15}, "work_function_eV": {"clean": 2.87, "with_it": 2.88}, "d_band_centre_of_the_bonded_atoms_when_clean_eV": 1.44, "moment_of_the_cell_μB": 0.44, "largest_move_of_a_slab_atom_Å": 0.12, "wavenumbers_cm-1": "1102i 50 62 72 91 128 148 321 394 725 956 1106 1354 1400 1593 2801 2887 3075", "structure_Å": "Hf1 0.00 0.00 2.02; C2 1.25 -0.63 3.85; H3 1.08 0.42 4.18; H4 0.37 -1.27 4.11; H5 2.13 -1.03 4.36; H6 1.69 -0.82 2.52; Hf(s) -2.21 1.11 -0.06; Hf(s) -1.19 -1.99 -0.05; Hf(s) 0.89 2.15 -0.04; Hf(s) 1.95 -0.97 -0.04; N(s) -0.12 0.06 -0.07"}}, "notes_on_the_results": {"doubts": ["The minimum just before the top, with the reactants side by side, lies 0.91 eV below them apart, so the barrier from there is that much higher."]}, "run_times": ["a search for a fragment's poses with the learned potential PET-MAD (85 atoms): 114 s on 16 vCPUs (AMD EPYC).", "a search for a step's saddles with the learned potential PET-MAD (86 atoms): 1,979 s on 16 vCPUs (Intel Xeon).", "rev-vdW-DF2 search for a saddle and its ends in our DFT code, with the learned potential PET-MAD choosing the steps (86 atoms): 10,183 s on 16 vCPUs (AMD EPYC).", "rev-vdW-DF2 relaxation of a slab in our DFT code (80 atoms): 41 s on 16 vCPUs (AMD EPYC).", "rev-vdW-DF2 single point on a slab in our DFT code, with a search for lower electronic states, 3 runs (80 to 86 atoms): 50 to 1,179 s each on 16 vCPUs (AMD EPYC, Intel Xeon).", "r²SCAN+rVV10 single point on a slab in our DFT code, with a search for lower electronic states, 2 runs (80 to 86 atoms): 185 to 3,948 s each on 16 vCPUs (AMD EPYC, Intel Xeon).", "optB88-vdW single point on a slab in our DFT code, with a search for lower electronic states, 2 runs (80 to 86 atoms): 68 to 2,633 s each on 16 vCPUs (AMD EPYC, Intel Xeon).", "RPBE single point on a slab in our DFT code, with a search for lower electronic states, 2 runs (80 to 86 atoms): 60 to 549 s each on 16 vCPUs (AMD EPYC).", "searches for saddles and their ends with a learned potential, and not DFT (86 atoms): 17 s on one shared H100.", "rev-vdW-DF2 force constants of an adsorbate by finite differences in our DFT code (86 atoms): 2,184 s on 16 vCPUs (Intel Xeon)."]}